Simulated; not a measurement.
{"formula": "CuGa2Se3S", "space_group": "P1", "property": "band gap", "method": {"name": "HSE06, without phonons or spin–orbit coupling", "program": "dft", "known_error": "In our tests HSE06 left no gap in two magnets that are measured to have one of about 1 eV or more."}, "notes": ["The calculation keeps the crystal's symmetry, so it could miss a gap that needs orbitals or charges to order, or atoms to pair."], "caution": "Some of these results are doubtful; see the notes after them.", "structure": {"cell": {"a": 5.392, "b": 5.442, "c": 6.544, "alpha": 65.7, "beta": 66.46, "gamma": 89.59}, "sites": [["Cu", "1a", 0, 0, 0], ["Ga", "1a", 0.5161, 0.4889, 0.9956], ["Ga", "1a", 0.7598, 0.2405, 0.4863], ["Se", "1a", 0.1405, 0.6268, 0.2567], ["Se", "1a", 0.3732, 0.3842, 0.7294], ["Se", "1a", 0.9122, 0.8587, 0.7307], ["S", "1a", 0.6324, 0.1139, 0.2434]], "relaxed_in": "r²SCAN", "starting_structure": "a calculated one from the Open Quantum Materials Database"}, "values": {"band_gap_eV": 0.0, "sizes_of_the_largest_moments_within_atomic_spheres_μB": {"Cu": 0.33, "Se": 0.16}}, "ground_state": {"method": "r²SCAN", "program": "dft", "energy_above_hull_meV_per_atom": 63, "band_gap_eV": 0.0, "magnetic_order": "ferromagnetic", "kind_of_order_is_decided_in_this_method": false}, "notes_on_the_results": {"notes": ["It isn't counted as a half-metal in HSE06: the majority spin has a gap of 2.71 eV, but the Fermi level lies at or beyond its lower edge.", "HSE06's run for the gap ends with other moments than the ground state's: the net moment per formula unit goes from 0.42 to 1.00 μB.", "The remaining notes are on the crystal's structure and ground state.", "The magnetic order is undecided, since the lowest states are too close to rank with confidence. DFT often gives a metal weak moments that the real one lacks, so this one's may not be real."]}, "run_times": {"this_property": ["HSE06 single point with band energies (7 atoms, 100 k-points, bands at 16 k-points, spin-polarised): 17 min on 16 vCPUs (AMD EPYC).", "PBEsol+U single point (7 atoms, 3×3×3 k-mesh, spin-polarised): 9 s on 4 vCPUs (AMD EPYC).", "HSE06 single point (7 atoms, 100 k-points, spin-polarised): 18 min on 16 vCPUs (AMD EPYC).", "Together these used 9.2 vCPU-hours."]}}